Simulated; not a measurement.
{"formula": "Na3PmBi2Te6", "space_group": "C2/m", "property": "effective masses", "method": {"name": "r²SCAN+rVV10 without spin–orbit coupling or phonons, as the bare bands' conductivity masses, averaged over each edge's carriers at 300 K", "program": "Our DFT code and BoltzTraP2 26.3.1", "known_error": "Without spin–orbit coupling, masses in compounds of Tl, Pb, Bi, Po or At can be far off, and in our tests on two lead chalcogenides were about four times the measured ones or more."}, "notes": ["A carrier's mass is the harmonic mean over directions.", "The distance to the next band is the least at one k-point, among the states within 0.1 eV of the edge.", "Spin–orbit coupling on its heavy atoms can change the masses markedly.", "Real 4f levels, which are left out, can lie within the gap, and then take the place of a band edge.", "Coordinates of k are in the reciprocal axes of the conventional cell.", "The remaining notes are on the crystal's structure and ground state.", "Pm is calculated as trivalent, with its 4f electrons held in the core, so their moment and levels are left out. Its PAW file is pslibrary's, regenerated with an added f projector that was set by agreement with VASP.", "Without spin–orbit coupling, the gap in r²SCAN+rVV10 of a compound of Pb, Bi or Po can be far wider than the real one, as it is in PbTe and Bi₂Te₃.", "With spin–orbit coupling a gap in r²SCAN+rVV10 is usually too narrow, so it needn't be nearer the real one than the gap without.", "The ground state's values with spin–orbit coupling are our DFT code's without it, plus the changes that VASP finds in r²SCAN, since our DFT code can't add it with our PAW files that hold 4f electrons in the core."], "caution": "The crystal's structure or ground state is in some doubt; see the notes after the results.", "values": {"electron_mass_mₑ": 0.55, "electron_masses_by_direction_mₑ": {"along a": 0.38, "along b": 0.54, "normal to the ab plane": 1.0}, "electron_density_of_states_mass_mₑ": 1.9, "effective_density_of_conduction_states_at_300_K_per_cm3": 6.6e+19, "conduction_bottom_at": "near k = (0.17, 0.47, −0.16)", "distance_to_the_next_conduction_band_eV": 0.13, "hole_mass_mₑ": 0.58, "hole_masses_by_direction_mₑ": {"at 6° from a": 0.32, "along b": 0.77, "at 6° from the normal to the ab plane": 1.2}, "hole_density_of_states_mass_mₑ": 1.2, "effective_density_of_valence_states_at_300_K_per_cm3": 3.5e+19, "valence_top_at": "zone-boundary point k = (0, 1, 0)", "distance_to_the_next_valence_band_eV": 0.11}, "structure": {"cell": {"a": 7.758, "b": 13.431, "c": 7.896, "beta": 109.07}, "sites": [["Na", "2a", 0, 0, 0], ["Na", "4g", 0, 0.3305, 0], ["Pm", "2d", 0, 0.5, 0.5], ["Bi", "4h", 0, 0.1665, 0.5], ["Te", "4i", 0.2448, 0, 0.7418], ["Te", "8j", 0.2476, 0.332, 0.7398]], "relaxed_in": "r²SCAN+rVV10", "starting_structure": "a calculated one from the Alexandria database"}, "ground_state": {"method": "r²SCAN+rVV10", "program": "our DFT code", "energy_above_hull_meV_per_atom": 6, "magnetic_order_without_4f_moments": "none"}, "notes_on_the_results": {"notes": ["The remaining notes are on the crystal's structure and ground state.", "The ground state's band edges weren't searched for again with spin–orbit coupling, so its gap with that may be too wide."]}, "run_times": {"this_property": ["Our DFT code, r²SCAN+rVV10 single point with band energies, 6 runs (12 atoms, 3×3×3 k-mesh): from 16 s (bands at 46 k-points) to 50 s (bands at 261 k-points) on 16 vCPUs (Intel Xeon), summing to 3.1 min.", "BoltzTraP2, band interpolation and Boltzmann transport (12 atoms, 7 bands, 808 irreducible k-points): 31 s on 4 vCPUs (AMD EPYC).", "Together these used 52 vCPU-minutes."]}}